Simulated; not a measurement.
{"series": "Binding of NH₂OH, to give Cu(I) with n × hydroxylamine, at a net charge of +1", "what_changes": "the number of ligands, n", "about": "These values are gathered from the members' own records, and the series may have further members that aren't given here. A pair of members is compared in the methods that have both. The methods disagree on it if two put it in opposite orders, each by more than any stated margin, and it's otherwise too close to tell if one is within that margin. Signs are counted likewise. A percentage is null where the mean size is within the margin. Agreement between methods doesn't show that they're right.", "quantities": [{"quantity": "log₁₀ K of binding, with 12 outer waters", "methods_and_checks": ["Single points in def2-TZVPD and SMD water, with any CCSD(T) in a local approximation (DLPNO) and near its basis limit, on B3LYP-D4's structures and vibrations of the lowest forms that a learned potential proposed, at 25 °C. Any CCSD(T) has ωB97M-V's outer waters. All methods share their arrangements, which scatter by about 6 kJ/mol a solute, so small differences between members may be chance. Against 553 binding constants that were measured, or follow from measured constants, ωB97M-V's values with 12 outer waters were 2.5 powers of ten off on average (50% of their mean size), with a mean error of +1.8. The other methods' average misses were: PBE0-D3(BJ) 3.3, r²SCAN-D4 2.9, CCSD(T) 2.5 (on 131). Between like-charged cases that differ only in the ion or the ligand, the 2741 changes were off by 67% of their measured mean size, and 92% of the 1754 of a power of ten or more had the right sign. Within one oxidation state, the 2708 changes were off by 67% of their measured mean size, and 92% of the 1736 of a power of ten or more had the right sign. The check of ωB97M-V, whose marks were 2 powers of ten, 50% and 85%, was missed."], "members": [{"member": "n = 1", "note": "[Cu(H₂O)₄]⁺ + NH₂OH ⇌ [Cu(NH₂OH)(H₂O)₃]⁺ + H₂O.", "ωB97M-V": 5.3, "PBE0-D3(BJ)": 6.3, "r²SCAN-D4": 6.5, "CCSD(T)": 6.9}, {"member": "n = 2", "note": "[Cu(NH₂OH)(H₂O)₃]⁺ + NH₂OH ⇌ [Cu(NH₂OH)₂]⁺ + 3 H₂O.", "ωB97M-V": 2.5, "PBE0-D3(BJ)": 3.6, "r²SCAN-D4": 4.0}, {"member": "n = 3", "note": "[Cu(NH₂OH)₂]⁺ + NH₂OH ⇌ [Cu(NH₂OH)₃]⁺. Its record lists a doubt.", "ωB97M-V": 0.6, "PBE0-D3(BJ)": 0.0, "r²SCAN-D4": 0.3}], "agreement": {"margin": 0.5, "all methods": {"on_each_member's_sign": {"agree": 2, "disagree": 0, "too_close_to_tell": 1}, "on_each_pair's_order": {"agree": 3, "disagree": 0}}, "PBE0-D3(BJ) against ωB97M-V": {"on_each_member's_sign": {"agree": 2, "disagree": 0, "too_close_to_tell": 1}, "on_each_pair's_order": {"agree": 3, "disagree": 0}, "mean_difference": 0.5, "mean_absolute_difference_as_percent_of_the_mean_size": 32.1, "mean_absolute_difference_in_changes_between_members_as_percent_of_their_mean_size": 36.2}, "r²SCAN-D4 against ωB97M-V": {"on_each_member's_sign": {"agree": 2, "disagree": 0, "too_close_to_tell": 1}, "on_each_pair's_order": {"agree": 3, "disagree": 0}, "mean_difference": 0.8, "mean_absolute_difference_as_percent_of_the_mean_size": 35.7, "mean_absolute_difference_in_changes_between_members_as_percent_of_their_mean_size": 38.3}}}, {"quantity": "log₁₀ K of binding, with no outer waters", "methods_and_checks": ["Single points in def2-TZVPD and SMD water, with any CCSD(T) in a local approximation (DLPNO) and near its basis limit, on B3LYP-D4's structures and vibrations of the lowest forms that a learned potential proposed, at 25 °C. Each species' form was chosen by ωB97M-V, allowing for outer waters, and so needn't be its lowest without them, or in another method. Against 553 binding constants that were measured, or follow from measured constants, ωB97M-V's values with no outer waters were 9.3 powers of ten off on average (185% of their mean size), with a mean error of +9.3. The other methods' average misses were: PBE0-D3(BJ) 10.0, r²SCAN-D4 10.1, LC-ωPBE-D3(BJ) 10.4, CCSD(T) 9.1 (on 188). Between like-charged cases that differ only in the ion or the ligand, the 2741 changes were off by 121% of their measured mean size, and 93% of the 1754 of a power of ten or more had the right sign. Within one oxidation state, the 2708 changes were off by 120% of their measured mean size, and 93% of the 1736 of a power of ten or more had the right sign. The check of ωB97M-V, whose marks were 2 powers of ten, 50% and 85%, was missed."], "members": [{"member": "n = 1", "note": "[Cu(H₂O)₄]⁺ + NH₂OH ⇌ [Cu(NH₂OH)(H₂O)₃]⁺ + H₂O.", "ωB97M-V": 4.6, "PBE0-D3(BJ)": 5.7, "r²SCAN-D4": 7.0, "LC-ωPBE-D3(BJ)": 5.7, "CCSD(T)": 6.2}, {"member": "n = 2", "note": "[Cu(NH₂OH)(H₂O)₃]⁺ + NH₂OH ⇌ [Cu(NH₂OH)₂(H₂O)]⁺ + 2 H₂O.", "ωB97M-V": 4.7, "PBE0-D3(BJ)": 5.9, "r²SCAN-D4": 5.5, "LC-ωPBE-D3(BJ)": 6.1, "CCSD(T)": 6.8}, {"member": "n = 3", "note": "[Cu(NH₂OH)₂(H₂O)]⁺ + NH₂OH ⇌ [Cu(NH₂OH)₃]⁺ + H₂O. Its record lists a doubt.", "ωB97M-V": 0.7, "PBE0-D3(BJ)": 0.8, "r²SCAN-D4": 1.1, "LC-ωPBE-D3(BJ)": 1.5, "CCSD(T)": -0.1}], "agreement": {"margin": 0.5, "all methods": {"on_each_member's_sign": {"agree": 2, "disagree": 0, "too_close_to_tell": 1}, "on_each_pair's_order": {"agree": 2, "disagree": 1}}, "PBE0-D3(BJ) against ωB97M-V": {"on_each_member's_sign": {"agree": 3, "disagree": 0}, "on_each_pair's_order": {"agree": 2, "disagree": 0, "too_close_to_tell": 1}, "mean_difference": 0.8, "mean_absolute_difference_as_percent_of_the_mean_size": 24.0, "mean_absolute_difference_in_changes_between_members_as_percent_of_their_mean_size": 27.5}, "r²SCAN-D4 against ωB97M-V": {"on_each_member's_sign": {"agree": 3, "disagree": 0}, "on_each_pair's_order": {"agree": 2, "disagree": 0, "too_close_to_tell": 1}, "mean_difference": 1.2, "mean_absolute_difference_as_percent_of_the_mean_size": 36.0, "mean_absolute_difference_in_changes_between_members_as_percent_of_their_mean_size": 50.0}, "LC-ωPBE-D3(BJ) against ωB97M-V": {"on_each_member's_sign": {"agree": 3, "disagree": 0}, "on_each_pair's_order": {"agree": 2, "disagree": 0, "too_close_to_tell": 1}, "mean_difference": 1.1, "mean_absolute_difference_as_percent_of_the_mean_size": 33.0, "mean_absolute_difference_in_changes_between_members_as_percent_of_their_mean_size": 15.0}, "CCSD(T) against ωB97M-V": {"on_each_member's_sign": {"agree": 2, "disagree": 0, "too_close_to_tell": 1}, "on_each_pair's_order": {"agree": 2, "disagree": 0, "too_close_to_tell": 1}, "mean_difference": 0.967, "mean_absolute_difference_as_percent_of_the_mean_size": 45.0, "mean_absolute_difference_in_changes_between_members_as_percent_of_their_mean_size": 72.5}}}, {"quantity": "the product's shortest bond from the centre to that ligand, in Å", "methods_and_checks": ["B3LYP-D4 in C-PCM water, with no outer waters. Each species' form was chosen by ωB97M-V, allowing for outer waters, and so needn't be its lowest without them, or in another method."], "members": [{"member": "n = 1", "note": "In [Cu(NH₂OH)(H₂O)₃]⁺.", "B3LYP-D4": 1.977}, {"member": "n = 2", "note": "In [Cu(NH₂OH)₂(H₂O)]⁺.", "B3LYP-D4": 1.948}, {"member": "n = 3", "note": "In [Cu(NH₂OH)₃]⁺.", "B3LYP-D4": 2.0}]}]}